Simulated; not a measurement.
{"formula": "LiNO3", "space_group": "R-3c", "property": "Bader charges", "method": {"name": "r²SCAN, with Bader's analysis of the density", "program": "our DFT code", "known_error": "In our tests on over 100 crystals, our DFT code's and VASP's mean charges of an element differed by 0.01 e in the median, and by about 0.3 e at most, in perchlorates, where our DFT code's match a calculation with all the electrons."}, "notes": ["A Bader charge is not an oxidation state: in a salt it's usually smaller, and in an alloy it also counts how the atoms share the space.", "Our own script averages the atoms' charges, and gives any maximum of the density on a bond between two like atoms of a non-metal or metalloid to those atoms.", "The remaining notes are on the crystal's structure and ground state.", "The gap in r²SCAN is typically 20 to 30% too narrow, by our tests."], "structure": {"cell": {"a": 4.676, "c": 14.959}, "sites": [["Li", "6b", 0, 0, 0], ["N", "6a", 0, 0, 0.25], ["O", "18e", 0.2675, 0, 0.25]], "relaxed_in": "r²SCAN", "starting_structure": "a calculated one from the Materials Project"}, "values": {"mean_charges_e": {"Li": 0.92, "N": 0.92, "O": -0.61}, "mean_basin_volumes_Å3": {"Li": 3.2, "N": 5.2, "O": 12.9}}, "ground_state": {"method": "r²SCAN", "program": "our DFT code", "energy_above_hull_meV_per_atom": 0, "magnetic_order": "none"}, "run_times": {"this_property": ["Our DFT code, r²SCAN single point with Bader charges (10 atoms, 448 k-points): 8 s on 4 vCPUs (AMD EPYC)."]}}